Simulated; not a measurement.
{"film": "amorphous In–Ga oxide (In:Ga = 1:5)", "defect": "none", "method": "Plane-wave PAW DFT in VASP 6.6.1, with the potentials In_d, Ga_d_GW, Zn, O and H, at 450 eV, in a periodic amorphous cell of about 72 metal atoms, made self-consistent at the one k-point (¼, ¼, ¼). Each run begins with a rough one in PBEsol, which in a charged cell gives a BRMIX warning, as it starts from neutral atoms. Every run is a single point at a structure that r²SCAN relaxed in our DFT code, in a cell that a learned potential had quenched. r²SCAN and LAK are meta-GGAs, and HSE06 is a screened hybrid. A quadrupole coupling, as NMR sees it, is C_Q = eQV_zz/h, where V_zz is the largest principal value in size of the electric field gradient at the nucleus, with the atoms at rest and no spin. η is that tensor's asymmetry, from 0 to 1, and near 1 the sign of C_Q means little. Q is 2.85783 for ²H, −25.58 for ¹⁷O, 772 for ¹¹⁵In, 107 for ⁷¹Ga and 122 for ⁶⁷Zn, in mb (Pyykkö, Mol. Phys. 116, 1328, 2018), the last good to 8%. The cores are frozen, so their polarisation is left out. Semicore r²SCAN frees the s and p shells under the metals' d shells, with their _sv_GW potentials at 520 eV. In, Ga and Zn count as bonded to O within 2.65, 2.35 and 2.5 Å, and to H within 2.45, 2.2 and 2.25, and H to O within 1.3.", "film's_making": "The film is modelled by 8 cubic, periodic and stoichiometric cells of 180 atoms, with no surface and no hydrogen of their own. A learned potential cooled each from a melt, at 10 K/ps from 1,900 to 700 K, at no pressure. r²SCAN relaxed the cells to zero pressure, though a cube keeps a shear stress of about 1 GPa, and aged them: it put a vacancy (neutral, and +2) or a proton at each O, or a hydride beside each metal atom, relaxed, undid that and relaxed again, and kept any form that was over 0.04 eV lower with no O–O or metal–metal bond. A wider search can still find lower ones. A sputtered or ALD film isn't made so, and its structure may differ.", "known_errors": "Against PySCF's r²SCAN with all electrons in 11 small molecules, the gradients at In, Ga and Zn were on average 10 to 12% too small with the usual potentials, and 2 to 4% with semicore ones, which free the next s and p shells. With either they were about 4% too small at O, and 3% too large at H. In four cells of amorphous InGaZnO₄, semicore potentials raised In's by 10%, Ga's by 9% and Zn's by 4%. No value here is corrected for that. In five defects' cells with the usual potentials, a cutoff of 600 eV or four k-points moved an element's in r²SCAN by under 1% on average. No larger cell was tried, and no second code has repeated a film.", "lab_check": "Against seven measured couplings of Zn, Ga and O in crystalline oxides and hydroxides, r²SCAN's median miss was 20%, which misses our bar of 15%, LAK's 20% and HSE06's 18%. r²SCAN's were 20 to 26% too small at three Ga, 43% at the one Zn, and up to 17% too large at three O. With semicore potentials, which we tried afterwards, its median miss was 18%. We found none at In or H, or in a film.", "series": "Quadrupole couplings: perfect cells of amorphous In–Ga oxide (In:Ga = 1:5)", "cell": {"name": "cell 1", "atoms": "In12 Ga60 O108", "side_Å": 12.97, "film's_density_g/cm³": 5.5}, "¹¹⁵In": {"columns": "the atom (and its neighbours), its shortest and longest bonds in Å, C_Q in MHz in r²SCAN, LAK, HSE06 and semicore r²SCAN, and η in r²SCAN", "rows": ["0 (6 O) 2.08 2.32 246 244 260 275 0.80", "1 (5 O) 2.07 2.37 395 389 413 437 0.21", "2 (6 O) 2.06 2.54 -253 -252 -268 -265 0.19", "3 (5 O) 2.05 2.32 -292 -290 -307 -307 0.58", "4 (5 O) 2.09 2.15 125 124 132 139 0.52", "5 (6 O) 2.05 2.36 286 285 300 301 0.60", "6 (6 O) 2.08 2.35 162 160 169 190 0.67", "7 (5 O) 2.06 2.41 -129 -126 -137 -139 0.99", "8 (6 O) 2.09 2.54 -167 -166 -174 -179 0.99", "9 (5 O) 2.08 2.20 322 318 339 353 0.25", "10 (5 O) 2.08 2.26 -302 -300 -320 -325 0.71", "11 (6 O) 2.07 2.28 -213 -212 -223 -232 0.80"], "mean_size_of_C_Q_MHz": {"all": {"r²SCAN": 241, "LAK": 239, "HSE06": 254, "semicore r²SCAN": 262}, "the 6 with 5 O": {"r²SCAN": 261, "LAK": 258, "HSE06": 275, "semicore r²SCAN": 284}, "the 6 with 6 O": {"r²SCAN": 221, "LAK": 220, "HSE06": 233, "semicore r²SCAN": 240}}}, "⁷¹Ga": {"columns": "the atom (and its neighbours), its shortest and longest bonds in Å, C_Q in MHz in r²SCAN, LAK, HSE06 and semicore r²SCAN, and η in r²SCAN", "rows": ["12 (4 O) 1.80 1.89 20.3 20.4 20.8 22.7 0.74", "13 (5 O) 1.83 2.04 -25.0 -25.4 -25.9 -26.9 0.51", "14 (5 O) 1.82 2.13 13.4 13.4 13.9 14.3 0.81", "15 (6 O) 1.89 2.16 -5.1 -5.2 -5.3 -5.3 0.57", "16 (4 O) 1.85 1.87 -12.5 -12.4 -13.0 -13.3 0.82", "17 (4 O) 1.83 1.89 9.1 8.9 9.3 10.1 0.82", "18 (4 O) 1.79 1.91 23.0 23.1 23.9 24.5 0.48", "19 (4 O) 1.83 1.89 17.8 17.7 18.2 19.8 0.40", "20 (5 O) 1.86 2.09 19.4 19.4 20.1 21.0 0.21", "21 (4 O) 1.82 1.88 -13.6 -13.5 -14.2 -14.7 0.54", "22 (4 O) 1.84 1.89 -3.6 -3.6 -3.6 -3.9 0.87", "23 (5 O) 1.85 2.07 -21.8 -22.0 -22.8 -23.5 0.87", "24 (5 O) 1.91 2.03 9.9 10.0 10.2 10.9 0.32", "25 (4 O) 1.82 1.87 -14.0 -14.1 -14.6 -15.1 0.39", "26 (4 O) 1.83 1.88 22.6 22.7 23.2 24.7 0.24", "27 (5 O) 1.85 2.19 12.4 12.6 12.8 12.6 0.85", "28 (5 O) 1.92 2.03 19.6 19.8 20.0 21.5 0.73", "29 (5 O) 1.85 2.07 -21.6 -21.6 -22.2 -23.4 0.19", "30 (5 O) 1.85 2.03 -17.8 -17.9 -18.4 -19.4 0.79", "31 (4 O) 1.82 1.89 -15.1 -15.0 -15.7 -15.8 0.89", "32 (4 O) 1.81 1.90 21.6 21.6 22.5 23.3 0.54", "33 (4 O) 1.80 1.88 -16.0 -16.0 -16.7 -17.5 0.71", "34 (4 O) 1.85 1.91 -21.3 -21.5 -22.2 -22.9 0.60", "35 (4 O) 1.82 1.88 -20.0 -19.9 -20.9 -22.0 0.40", "36 (4 O) 1.79 1.90 -22.8 -22.8 -24.0 -24.2 0.40", "37 (5 O) 1.89 2.10 11.2 11.3 11.4 12.3 0.84", "38 (5 O) 1.89 2.05 15.4 15.4 15.9 17.1 0.23", "39 (4 O) 1.81 1.87 -15.0 -14.8 -15.4 -16.3 0.39", "40 (4 O) 1.82 1.87 7.2 7.2 7.5 8.3 0.76", "41 (6 O) 1.88 2.07 -9.7 -9.8 -10.0 -10.4 0.53", "42 (4 O) 1.81 1.89 23.6 23.6 24.4 25.8 0.67", "43 (4 O) 1.79 1.95 27.0 27.0 27.9 29.7 0.88", "44 (4 O) 1.83 1.88 6.8 6.9 7.1 7.7 0.93", "45 (4 O) 1.86 1.91 12.3 12.3 12.7 13.4 0.06", "46 (4 O) 1.84 1.89 10.0 9.9 10.3 11.1 0.59", "47 (4 O) 1.84 1.87 -18.5 -18.5 -19.3 -20.3 0.07", "48 (5 O) 1.84 2.10 -17.1 -17.1 -17.7 -18.4 0.43", "49 (5 O) 1.88 2.06 -15.6 -15.7 -16.1 -16.7 0.73", "50 (5 O) 1.88 1.93 -12.3 -12.3 -12.7 -12.9 0.74", "51 (4 O) 1.84 1.90 20.5 20.5 21.2 22.5 0.15", "52 (6 O) 1.85 2.10 -18.7 -19.0 -19.4 -20.2 0.67", "53 (4 O) 1.82 1.88 -9.1 -9.1 -9.6 -9.6 0.68", "54 (5 O) 1.81 2.30 -26.8 -27.1 -27.9 -29.3 0.28", "55 (5 O) 1.84 2.17 -24.7 -24.9 -25.5 -27.4 0.90", "56 (4 O) 1.84 1.88 13.1 13.1 13.5 14.3 0.52", "57 (4 O) 1.81 1.86 -19.3 -19.2 -20.4 -20.5 0.17", "58 (5 O) 1.90 1.98 13.6 13.7 13.9 14.7 0.12", "59 (5 O) 1.87 1.97 10.6 10.5 10.9 11.6 0.53", "60 (5 O) 1.87 2.07 12.2 12.3 12.5 13.7 0.41", "61 (4 O) 1.84 1.88 26.3 26.3 27.4 28.7 0.22", "62 (5 O) 1.85 2.27 13.7 13.8 14.2 14.4 0.54", "63 (5 O) 1.88 1.98 -16.4 -16.4 -16.9 -18.2 0.64", "64 (4 O) 1.81 1.92 24.2 24.2 25.0 26.0 0.71", "65 (5 O) 1.91 2.07 15.5 15.5 15.8 17.7 0.25", "66 (4 O) 1.83 1.89 -12.7 -12.6 -13.1 -13.6 0.56", "67 (5 O) 1.90 1.95 13.7 13.7 14.2 14.7 0.49", "68 (4 O) 1.80 1.88 -16.5 -16.5 -17.2 -18.5 0.86", "69 (6 O) 1.88 2.15 11.7 11.9 12.0 12.4 0.78", "70 (5 O) 1.90 2.03 -21.0 -21.1 -21.8 -22.4 0.87", "71 (5 O) 1.91 1.98 14.9 14.9 15.3 16.6 0.29"], "mean_size_of_C_Q_MHz": {"all": {"r²SCAN": 16.3, "LAK": 16.3, "HSE06": 16.8, "semicore r²SCAN": 17.7}, "the 31 with 4 O": {"r²SCAN": 16.6, "LAK": 16.6, "HSE06": 17.2, "semicore r²SCAN": 18.1}, "the 25 with 5 O": {"r²SCAN": 16.6, "LAK": 16.7, "HSE06": 17.2, "semicore r²SCAN": 18.1}, "the 4 with 6 O": {"r²SCAN": 11.3, "LAK": 11.5, "HSE06": 11.7, "semicore r²SCAN": 12.1}}}, "¹⁷O": {"columns": "the atom (and its neighbours), its shortest and longest bonds in Å, C_Q in MHz in r²SCAN, LAK, HSE06 and semicore r²SCAN, and η in r²SCAN", "rows": ["72 (InGa2) 1.84 2.09 5.11 4.82 5.26 5.11 0.44", "73 (InGa2) 1.90 2.14 4.09 3.82 4.22 4.10 0.58", "74 (Ga3) 1.89 1.91 5.99 5.58 6.21 6.00 0.55", "75 (InGa2) 1.86 2.15 6.69 6.38 6.86 6.71 0.34", "76 (Ga3) 1.84 1.98 6.25 5.94 6.41 6.27 0.23", "77 (InGa2) 1.85 2.12 6.27 5.82 6.49 6.27 0.18", "78 (InGa2) 1.83 2.18 3.76 3.46 3.94 3.78 0.42", "79 (Ga3) 1.86 1.95 6.15 5.85 6.29 6.17 0.40", "80 (InGa2) 1.87 2.11 5.28 4.94 5.48 5.29 0.13", "81 (InGa3) 1.91 2.33 -1.99 -1.92 -2.01 -2.00 0.32", "82 (Ga3) 1.86 1.93 6.12 5.70 6.32 6.13 0.16", "83 (InGa2) 1.82 2.20 3.96 3.69 4.15 3.98 0.84", "84 (Ga3) 1.80 1.98 5.35 5.02 5.50 5.37 0.68", "85 (Ga3) 1.83 1.98 6.42 6.05 6.64 6.44 0.27", "86 (In3) 2.06 2.09 5.73 5.31 5.96 5.72 0.42", "87 (Ga3) 1.86 2.10 3.95 3.77 4.08 3.96 0.90", "88 (InGa3) 1.88 2.13 -1.39 -1.32 -1.47 -1.40 0.85", "89 (In2Ga2) 1.96 2.32 1.29 1.26 1.31 1.29 0.45", "90 (InGa2) 1.86 2.08 4.76 4.49 4.90 4.76 0.25", "91 (InGa2) 1.79 2.16 5.18 4.81 5.42 5.19 0.28", "92 (In2Ga2) 1.95 2.28 1.95 1.76 -2.08 1.95 0.97", "93 (InGa2) 1.84 2.30 4.41 4.17 4.54 4.42 0.88", "94 (Ga3) 1.83 1.90 6.22 5.85 6.44 6.24 0.33", "95 (Ga3) 1.84 1.97 4.73 4.39 4.92 4.74 0.36", "96 (InGa2) 1.82 2.07 4.98 4.65 5.19 5.00 0.67", "97 (Ga3) 1.88 2.05 3.06 2.89 3.19 3.07 0.47", "98 (Ga3) 1.89 1.97 7.23 6.86 7.40 7.24 0.21", "99 (InGa2) 1.83 2.16 4.59 4.21 4.84 4.61 0.87", "100 (InGa3) 1.91 2.37 -1.56 -1.53 -1.59 -1.57 0.15", "101 (Ga3) 1.87 2.03 6.27 5.92 6.45 6.29 0.64", "102 (Ga4) 1.88 2.30 -4.06 -3.88 -4.19 -4.07 0.45", "103 (InGa2) 1.81 2.20 -4.47 -4.27 -4.60 -4.48 0.35", "104 (Ga3) 1.85 1.91 5.53 5.16 5.74 5.54 0.50", "105 (InGa2) 1.85 2.42 -3.43 -3.23 -3.56 -3.46 0.95", "106 (Ga3) 1.85 1.89 5.76 5.46 5.91 5.79 0.19", "107 (Ga3) 1.88 1.96 -2.93 -2.77 -3.02 -2.94 0.86", "108 (InGa2) 1.83 2.08 5.53 5.21 5.70 5.55 0.43", "109 (In2Ga2) 1.83 2.54 -3.22 -3.02 -3.40 -3.24 0.50", "110 (Ga2) 1.79 1.81 5.25 4.85 5.48 5.27 0.89", "111 (InGa2) 1.87 2.11 4.26 4.03 4.42 4.27 0.54", "112 (Ga3) 1.84 2.03 3.49 3.29 3.62 3.50 0.49", "113 (InGa2) 1.82 2.10 4.83 4.47 5.03 4.84 0.48", "114 (Ga3) 1.84 1.98 5.36 5.08 5.51 5.38 0.46", "115 (InGa2) 1.81 2.32 5.20 4.69 5.46 5.22 0.85", "116 (Ga4) 1.89 2.10 -3.24 -3.07 -3.36 -3.25 0.49", "117 (Ga3) 1.87 1.98 6.33 6.03 6.48 6.35 0.19", "118 (Ga3) 1.85 1.98 4.93 4.71 5.07 4.95 0.39", "119 (Ga3) 1.86 1.97 6.73 6.40 6.89 6.75 0.47", "120 (InGa2) 1.92 2.09 5.03 4.60 5.32 5.05 0.69", "121 (Ga3) 1.85 1.96 4.92 4.53 5.14 4.93 0.68", "122 (Ga3) 1.85 1.92 4.64 4.35 4.81 4.65 0.17", "123 (InGa2) 1.86 2.10 6.64 6.18 6.88 6.65 0.35", "124 (Ga3) 1.84 1.98 6.14 5.80 6.33 6.16 0.28", "125 (Ga3) 1.84 2.07 -3.85 -3.61 -4.02 -3.87 0.69", "126 (InGa2) 1.84 2.12 6.85 6.49 7.02 6.85 0.20", "127 (Ga3) 1.85 1.96 4.80 4.44 5.01 4.81 0.35", "128 (Ga4) 1.87 2.15 3.66 3.48 3.77 3.66 0.53", "129 (Ga3) 1.84 2.00 4.30 4.08 4.39 4.31 0.53", "130 (InGa3) 1.95 2.19 1.91 1.84 1.99 1.90 0.46", "131 (InGa2) 1.79 2.15 5.44 4.96 5.72 5.45 0.33", "132 (Ga3) 1.86 1.93 5.51 5.13 5.73 5.53 0.23", "133 (Ga4) 1.86 2.17 -2.93 -2.81 -3.03 -2.94 0.85", "134 (InGa2) 1.85 2.06 5.15 4.75 5.39 5.16 0.30", "135 (Ga3) 1.85 2.03 3.32 3.11 3.45 3.33 0.42", "136 (Ga3) 1.87 1.98 7.10 6.77 7.26 7.12 0.17", "137 (Ga3) 1.82 1.89 5.28 4.95 5.47 5.30 0.19", "138 (Ga3) 1.86 1.91 4.53 4.19 4.75 4.55 0.49", "139 (Ga3) 1.89 1.94 4.36 4.10 4.56 4.38 0.27", "140 (Ga3) 1.83 1.97 5.50 5.22 5.66 5.52 0.55", "141 (InGa2) 1.87 2.12 5.81 5.36 6.09 5.83 0.56", "142 (In2Ga) 1.91 2.19 -3.89 -3.76 -3.97 -3.89 0.93", "143 (Ga3) 1.86 1.89 4.98 4.67 5.15 5.00 0.72", "144 (InGa2) 1.83 2.12 5.46 5.03 5.72 5.46 0.44", "145 (In2Ga2) 1.90 2.54 3.99 3.88 4.12 3.99 0.44", "146 (In2Ga) 1.84 2.11 5.76 5.37 5.97 5.76 0.55", "147 (InGa2) 1.84 2.11 5.60 5.15 5.84 5.61 0.26", "148 (Ga3) 1.83 2.05 3.70 3.49 3.78 3.71 0.67", "149 (Ga3) 1.82 2.04 5.76 5.43 5.94 5.77 0.45", "150 (InGa2) 1.81 2.16 6.30 5.95 6.47 6.32 0.62", "151 (Ga3) 1.90 1.97 5.99 5.73 6.10 6.01 0.27", "152 (Ga3) 1.88 1.91 6.05 5.73 6.22 6.07 0.59", "153 (Ga3) 1.81 2.07 6.26 5.89 6.44 6.28 0.10", "154 (In2Ga2) 1.95 2.27 3.26 3.04 3.42 3.26 0.41", "155 (InGa3) 1.98 2.29 -0.82 -0.78 0.92 -0.82 0.99", "156 (Ga3) 1.82 1.92 5.55 5.15 5.78 5.58 0.22", "157 (Ga3) 1.83 1.93 4.41 3.98 4.67 4.43 0.34", "158 (InGa2) 1.84 2.19 4.83 4.54 5.01 4.84 0.85", "159 (In2Ga) 1.82 2.14 3.19 2.93 3.32 3.20 0.73", "160 (InGa2) 1.82 2.08 4.77 4.45 4.93 4.79 0.89", "161 (InGa2) 1.86 2.25 4.00 3.81 4.13 4.02 0.61", "162 (In2Ga2) 1.86 2.36 -3.20 -3.02 -3.30 -3.21 0.54", "163 (Ga3) 1.80 1.93 -5.23 -4.96 -5.38 -5.26 0.93", "164 (InGa2) 1.84 2.07 4.77 4.55 4.89 4.79 0.31", "165 (Ga3) 1.80 1.94 4.03 3.81 4.18 4.05 0.59", "166 (InGa2) 1.84 2.07 5.43 5.01 5.65 5.43 0.84", "167 (In2Ga) 1.81 2.08 4.91 4.44 5.21 4.91 0.58", "168 (InGa2) 1.80 2.22 5.59 5.18 5.81 5.61 0.68", "169 (InGa2) 1.86 2.05 5.57 5.21 5.76 5.58 0.28", "170 (Ga3) 1.89 1.91 4.49 4.17 4.68 4.50 0.61", "171 (Ga3) 1.87 1.97 5.64 5.38 5.75 5.65 0.10", "172 (InGa2) 1.88 2.09 5.99 5.71 6.12 6.00 0.09", "173 (Ga3) 1.81 1.97 5.42 4.94 5.65 5.42 0.12", "174 (InGa2) 1.84 2.17 5.63 5.21 5.89 5.64 0.10", "175 (Ga3) 1.88 1.89 5.57 5.25 5.73 5.59 0.14", "176 (Ga3) 1.84 1.98 5.77 5.43 5.95 5.78 0.54", "177 (Ga3) 1.85 1.98 5.86 5.57 6.03 5.88 0.55", "178 (In2Ga2) 1.94 2.41 -1.52 -1.40 -1.64 -1.51 0.85", "179 (Ga3) 1.85 1.94 4.68 4.39 4.85 4.70 0.06"], "mean_size_of_C_Q_MHz": {"all": {"r²SCAN": 4.79, "LAK": 4.49, "HSE06": 4.96, "semicore r²SCAN": 4.8}, "the 91 with 3 metals": {"r²SCAN": 5.18, "LAK": 4.86, "HSE06": 5.36, "semicore r²SCAN": 5.2}, "the 16 with 4 metals": {"r²SCAN": 2.5, "LAK": 2.38, "HSE06": 2.6, "semicore r²SCAN": 2.5}}}, "run_times": ["r²SCAN ground state, with core levels and field gradients, in VASP (180 atoms): 590 s on 16 vCPUs (Intel Xeon).", "LAK ground state, with core levels and field gradients, in VASP (180 atoms): 637 s on 16 vCPUs (AMD EPYC).", "HSE06 ground state, with core levels and field gradients, in VASP (180 atoms): 4,637 s on 16 vCPUs (AMD EPYC).", "semicore r²SCAN ground state, with core levels and field gradients, in VASP (180 atoms): 1,687 s on 16 vCPUs (Intel Xeon)."]}